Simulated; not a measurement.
{"material": "P6₃/mmc Ti₂GaN(0001) on P6₃/mmc Pt₂Si₃(0001)", "family": "joints between two conductors", "design": {"substrate": "Pt2Si3", "film": "Ti2GaN", "fit": 1}, "method": "One abrupt interface between two stoichiometric slabs in vacuum, at 0 K, with the film strained to the substrate. Indices are on the axes of each space group's standard setting. Each crystal was relaxed beforehand in r²SCAN+rVV10 in VASP. The learned potential PET-MAD ranked its faces and endings, and with D3 chose the arrangement, and but for magnetic metals and some other magnets set the film's thinning and inner displacements and each slab's far face, which DFT holds as they are. r²SCAN+rVV10 in our DFT code (PAW, 480 eV, dipole correction) relaxed up to 6 Å on each side of the interface, and the same atoms of each slab alone, for up to three pairs of endings. The values are those of the pair with the highest work of separation less the cost of its two cuts, which is the potential's less what the bare slabs gain in DFT.", "check_against_measurements": {"summary": "The works were compared with published values for 30 pairs. The 6 pairs of solid elements, whose values rest on estimated surface energies, were 0.27 J/m² off (root mean square), but the 24 of a metal on a carbide, nitride or boride, mostly measured as liquid drops and then raised by 28% (the median by which the solid metals' calculated surface energies exceed their liquids' measured surface tensions), were 1.3 J/m² too high on average, and their differences hardly beat predicting none (1.15 against 1.26 J/m²). The work functions of 41 faces, nearly all of elements, were 0.31 eV off, and 0.11 eV too low on average. Works between other compounds, and the distance, are unchecked. About a fifth of the library was added after this comparison: most of its magnets, ordered alloys and semimetals, every crystal of over 24 atoms, and those with Pr, Nd or a noble gas.", "properties": {"work of separation": {"bar": "missed, with an error in a change of 1.18 J/m², against a bar of 0.45 and 1.44 for predicting no change", "least_change_taken_as_resolved": "1.45 J/m²"}, "contact potential": {"bar": "missed, with an error in a change of 0.41 eV, against a bar of 0.30 and 0.82 for predicting no change", "least_change_taken_as_resolved": "0.45 eV"}}}, "warnings": ["Nothing tests how far the two crystals would react in time, or whether this interface could be grown. Other faces, endings or oxygen contents can give very different values."], "substrate": {"formula": "Pt2Si3", "space_group": "P6_3/mmc", "lattice_lengths_A": [3.903, 3.903, 12.003], "face": "(0001)", "cells_in_the_ending": 1, "outer_planes_before_relaxing": "Si, Pt at 0.9 Å, Si at 2.2 Å", "on_the_relaxed_bare_face": "each element's outermost atom lies at a depth of 0.0 Å for Si and 0.7 Å for Pt", "bare_work_function_eV": 4.38}, "film": {"formula": "Ti2GaN", "space_group": "P6_3/mmc", "lattice_lengths_A": [2.993, 2.993, 13.243], "face": "(0001)", "cells_in_the_ending": 1, "outer_planes_before_relaxing": "Ti, N at 1.2 Å, Ti at 2.3 Å", "on_the_relaxed_bare_face": "each element's outermost atom lies at a depth of 0.0 Å for Ti, 1.1 Å for N and 4.5 Å for Ga", "note": "The lattice lengths are the unstrained crystal's, and the bare levels the strained film's.", "bare_work_function_eV": 4.84}, "fit": "7 cells of Ti₂GaN(0001) on 4 of Pt₂Si₃(0001), with [41-50] along [11-20], in 52.8 Å² and 96 atoms; the film is strained by −1.4% and −1.4% in the plane and +0.9% along its normal", "values": {"work_of_separation_J_per_m2": 4.43, "shortest_distance_across_A": 2.48, "contact_potential_eV": 0.46}, "standard_errors": {"contact_potential_eV": 0.02}, "definitions": {"work_of_separation_J_per_m2": "The energy to part the interface into two relaxed slabs, with the film still strained.", "shortest_distance_across_A": "The shortest distance between an atom of the substrate and one of the film.", "contact_potential_eV": "The film's work function less the substrate's, on the bare faces that join.", "standard_errors": "Rough allowances for tied endings, a field in a slab, charge in r²SCAN's bands or a semimetal's gap on the k-mesh. They aren't statistical, and leave out the method's own error."}, "search": ["the learned potential PET-MAD, with D3's dispersion, relaxed 96 placings of 6 pairs of endings, and has a work of separation of 4.99 J/m² for this one", "Pt₂Si₃ ends, before relaxing and in one cell of its face, in Si, Pt at 0.9 Å, Si at 2.2 Å", "Ti₂GaN ends, before relaxing and in one cell of its face, in Ti, N at 1.2 Å, Ti at 2.3 Å"], "other_endings": ["in the same DFT with Pt₂Si₃ ending in Pt, Si at 0.9 Å, Si at 2.4 Å, which ranks 0.11 J/m² behind: contact potential +0.43 eV and work of separation 4.43 J/m², with a bare work function of 4.42 eV for Pt₂Si₃ and Ti–Si nearest across (its joined cell's furthest atom, of Si, moved 2.98 Å; less sure, for a rearranged joined cell and a slab that may have changed form)", "in the same DFT with Pt₂Si₃ ending in Si, Pt at 1.4 Å, Si at 2.2 Å, which ranks 0.60 J/m² behind: contact potential +0.68 eV and work of separation 3.91 J/m², with a bare work function of 4.16 eV for Pt₂Si₃ and Ti–Si nearest across (its joined cell's furthest atom, of Si, moved 0.48 Å)", "another pair of endings ties with the first, in this ranking or in the potential's alone, so its values could have come first"], "bonding": "shortest distance across 2.48 Å (Ti–Si, the film's atom first); contacts within 1.17 times their covalent radii and 0.7 Å of both atoms' shortest: Ti–Si 22.7 per nm² at 2.48–2.93 Å, Ti–Pt 22.7 per nm² at 2.85–3.19 Å", "structure": {"cell_A": [[7.805, 0.0, 0.0], [-3.903, 6.759, 0.0], [0.0, 0.0, 36.0]], "symbols": "Si Pt Si Pt Si Si Pt Si Pt Si Si Pt Si Pt Si Si Pt Si Pt Si Si Pt Si Pt Si Si Pt Si Pt Si Si Pt Si Pt Si Si Pt Si Pt Si Ga Ti N Ti Ga Ti N Ti Ga Ti N Ti Ga Ti N Ti Ga Ti N Ti Ga Ti N Ti Ga Ti N Ti Ga Ti N Ti Ga Ti N Ti Ga Ti N Ti Ga Ti N Ti Ga Ti N Ti Ga Ti N Ti Ga Ti N Ti", "substrate_atoms": 40, "positions_from_the_learned_potential_A": [[1.96, 1.15, 6.52], [0.01, 2.27, 7.2], [0.0, 0.02, 8.45], [-0.01, 2.25, 9.92], [1.94, 1.13, 10.78], [-0.04, 2.25, 12.3], [1.95, 1.13, 13.11], [0.07, 0.05, 14.21], [1.95, 1.03, 15.9], [0.5, 2.94, 16.31], [0.01, 4.53, 6.52], [-1.94, 5.65, 7.2], [-1.95, 3.4, 8.45], [-1.96, 5.63, 9.92], [-0.01, 4.51, 10.78], [-1.93, 5.6, 12.31], [-0.0, 4.48, 13.23], [-1.95, 3.41, 14.67], [-0.43, 5.09, 15.96], [-2.75, 5.56, 16.34], [5.86, 1.15, 6.52], [3.91, 2.27, 7.2], [3.91, 0.02, 8.45], [3.89, 2.25, 9.92], [5.85, 1.13, 10.78], [3.92, 2.29, 12.31], [5.83, 1.15, 13.24], [3.83, 0.04, 14.19], [6.59, 1.27, 15.96], [4.29, 1.55, 16.33], [3.91, 4.53, 6.52], [1.96, 5.65, 7.2], [1.96, 3.4, 8.45], [1.94, 5.63, 9.92], [3.9, 4.51, 10.78], [1.96, 5.63, 12.35], [3.95, 4.52, 13.26], [1.94, 3.3, 14.16], [3.53, 3.81, 15.98], [1.95, 5.7, 16.37], [2.51, 4.02, 29.48], [0.84, 4.34, 27.3], [1.95, 5.63, 26.14], [2.5, 4.02, 24.96], [0.83, 4.35, 22.82], [2.51, 4.01, 20.69], [1.95, 5.64, 19.62], [0.84, 4.38, 18.4], [-0.27, 3.06, 29.48], [5.85, 3.38, 27.3], [-0.84, 4.67, 26.14], [-0.28, 3.06, 24.96], [5.85, 3.38, 22.82], [-0.3, 3.07, 20.65], [-0.87, 4.66, 19.46], [5.84, 3.38, 18.08], [1.96, 1.13, 29.48], [0.28, 1.45, 27.3], [1.39, 2.73, 26.14], [1.95, 1.12, 24.96], [0.27, 1.45, 22.82], [1.95, 1.13, 20.69], [1.37, 2.74, 19.54], [0.3, 1.43, 18.34], [4.74, 2.09, 29.48], [3.07, 2.41, 27.3], [4.18, 3.7, 26.14], [4.73, 2.09, 24.96], [3.06, 2.42, 22.82], [4.75, 2.11, 20.65], [4.19, 3.68, 19.46], [3.01, 2.39, 18.35], [6.97, 0.16, 29.48], [5.3, 0.48, 27.3], [6.41, 1.77, 26.14], [6.96, 0.16, 24.96], [5.29, 0.49, 22.82], [6.98, 0.18, 20.69], [6.42, 1.8, 19.47], [5.32, 0.48, 18.41], [-2.5, 4.99, 29.48], [3.62, 5.31, 27.3], [-3.07, 6.6, 26.14], [-2.51, 4.99, 24.96], [3.62, 5.31, 22.82], [-2.51, 4.97, 20.65], [-3.06, 6.59, 19.53], [3.59, 5.29, 18.41], [0.28, 5.95, 29.48], [-1.4, 6.28, 27.3], [3.62, 0.8, 26.14], [0.27, 5.95, 24.96], [-1.4, 6.28, 22.82], [0.26, 5.96, 20.69], [3.63, 0.82, 19.54], [-1.39, 6.31, 18.34]], "relaxed_positions_A": [[1.96, 1.15, 6.52], [0.01, 2.27, 7.2], [0.0, 0.02, 8.45], [-0.01, 2.25, 9.92], [1.94, 1.13, 10.78], [-0.04, 2.26, 12.32], [1.95, 1.14, 13.12], [0.07, 0.04, 14.24], [1.94, 1.14, 15.93], [0.31, 2.86, 16.43], [0.01, 4.53, 6.52], [-1.94, 5.65, 7.2], [-1.95, 3.4, 8.45], [-1.96, 5.63, 9.92], [-0.01, 4.51, 10.78], [-1.92, 5.6, 12.32], [0.02, 4.48, 13.24], [-1.96, 3.38, 14.67], [-0.4, 5.03, 15.96], [-2.66, 5.62, 16.42], [5.86, 1.15, 6.52], [3.91, 2.27, 7.2], [3.91, 0.02, 8.45], [3.89, 2.25, 9.92], [5.85, 1.13, 10.78], [3.92, 2.3, 12.32], [5.82, 1.15, 13.24], [3.84, 0.06, 14.25], [6.5, 1.18, 15.98], [4.26, 1.66, 16.42], [3.91, 4.53, 6.52], [1.96, 5.65, 7.2], [1.96, 3.4, 8.45], [1.94, 5.63, 9.92], [3.9, 4.51, 10.78], [1.95, 5.64, 12.35], [3.93, 4.54, 13.24], [1.94, 3.32, 14.24], [3.62, 3.91, 15.97], [1.93, 5.62, 16.46], [2.51, 4.02, 29.6], [0.83, 4.35, 27.43], [1.95, 5.63, 26.26], [2.5, 4.02, 25.09], [0.83, 4.35, 22.95], [2.51, 4.01, 20.78], [1.95, 5.63, 19.72], [0.82, 4.37, 18.47], [-0.27, 3.06, 29.6], [5.85, 3.38, 27.43], [-0.84, 4.67, 26.26], [-0.28, 3.06, 25.09], [5.85, 3.38, 22.95], [-0.31, 3.07, 20.76], [-0.86, 4.66, 19.56], [5.85, 3.38, 18.19], [1.96, 1.13, 29.6], [0.28, 1.45, 27.43], [1.39, 2.74, 26.26], [1.95, 1.13, 25.09], [0.27, 1.45, 22.95], [1.95, 1.13, 20.8], [1.36, 2.74, 19.63], [0.3, 1.43, 18.45], [4.74, 2.09, 29.6], [3.06, 2.41, 27.43], [4.18, 3.7, 26.26], [4.73, 2.09, 25.09], [3.06, 2.42, 22.95], [4.75, 2.12, 20.76], [4.19, 3.69, 19.56], [3.03, 2.4, 18.45], [6.97, 0.16, 29.6], [5.3, 0.48, 27.43], [6.41, 1.77, 26.26], [6.96, 0.16, 25.09], [5.29, 0.49, 22.95], [6.98, 0.18, 20.78], [6.41, 1.8, 19.56], [5.31, 0.48, 18.48], [-2.5, 4.99, 29.6], [3.62, 5.31, 27.43], [-3.07, 6.6, 26.26], [-2.51, 4.99, 25.09], [3.62, 5.31, 22.95], [-2.51, 4.97, 20.76], [-3.06, 6.58, 19.64], [3.6, 5.3, 18.47], [0.28, 5.96, 29.6], [-1.4, 6.28, 27.43], [3.62, 0.8, 26.26], [0.27, 5.95, 25.09], [-1.4, 6.28, 22.95], [0.25, 5.97, 20.78], [3.63, 0.83, 19.63], [-1.4, 6.31, 18.45]], "largest_force_eV_per_A": 0.046}, "run_times": ["structure search with the learned potential PET-MAD and D3 (96 atoms): 282 s on 16 vCPUs (AMD EPYC).", "r²SCAN+rVV10 relaxation of a slab in our DFT code, 7 runs (40 to 96 atoms): 47 to 1,153 s each on 16 vCPUs (AMD EPYC, Intel Xeon).", "r²SCAN+rVV10 single point of a slab in our DFT code, 7 runs (40 to 96 atoms): 29 to 394 s each on 16 vCPUs (AMD EPYC, Intel Xeon)."]}